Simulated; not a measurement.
{"film": "amorphous InGaZnO₄ of low density (5.53 g/cm³)", "defect": "an oxygen vacancy", "method": "Plane-wave PAW DFT in VASP 6.6.1, with the potentials In_d, Ga_d_GW, Zn, O and H, at 450 eV, in a periodic amorphous cell of about 72 metal atoms, made self-consistent at the one k-point (¼, ¼, ¼). Each run begins with a rough one in PBEsol, which in a charged cell gives a BRMIX warning, as it starts from neutral atoms. Every run is a single point at a structure that r²SCAN relaxed in our DFT code, in a cell that a learned potential had quenched. A defect's structure is a minimum from a search about one site. It needn't be the lowest there, nor its charge the stable one. The cell has one defect for about 100 O, and a uniform background cancels any charge. Its O are matched to the perfect film's by the least movement, which also names any vacant site, and a distance from the defect is from the nearest of that site and its H. r²SCAN and LAK are meta-GGAs, and HSE06 is a screened hybrid. A shift is a core electron's binding energy, as XPS sees it, less its element's mean in the perfect cell. An initial-state shift has no hole, and is that of the depth of r²SCAN's 1s level, for the metals too. A shift with the hole comes from the cost in total energy of taking an electron from one atom's O 1s, In 3d, Ga 2p or Zn 2p shell and out of the cell, while the valence electrons relax, without spin, and the atoms and the other core electrons are held. That cost less the 1s level's depth is set against its mean over eight O, or two atoms of that metal, drawn at random from the perfect cell, and the difference is added to the initial-state shift. A defect's cell is aligned with the perfect one on the levels of the half of the atoms that lie furthest from the defect. The atoms described are any hydroxyl's O, the nearest metal to any H on metal and, where electrons are trapped, the nearby metal or pair of metals whose spheres gain most s electrons in r²SCAN. Beside an H, those must also match the metals that hold the electrons in our DFT code. If that leaves no O or no metal, the most changed one is added, which is that within 4 Å whose 1s level the defect moves most, up or down. In, Ga and Zn count as bonded to O within 2.65, 2.35 and 2.5 Å, and to H within 2.45, 2.2 and 2.25, and H to O within 1.3.", "film's_making": "The film is modelled by 8 cubic, periodic and stoichiometric cells of 168 atoms, with no surface and no hydrogen of their own. A learned potential cooled each from a melt, at 10 K/ps from 1,900 to 700 K, in a swollen box that it then released, which left it less dense, with wider voids. r²SCAN relaxed the cells to zero pressure, though a cube keeps a shear stress of about 1 GPa, and aged them: it put a vacancy (neutral, and +2) or a proton at each O, or a hydride beside each metal atom, relaxed, undid that and relaxed again, and kept any form that was over 0.04 eV lower with no O–O or metal–metal bond. A wider search can still find lower ones. A sputtered or ALD film isn't made so, and its structure may differ.", "known_errors": "An initial-state shift can have the wrong sign beside a defect: in our first 450 or so defects, r²SCAN's hole added 0.4 to 1.0 eV at a hydroxyl, and took 0.3 to 1.0 eV from a metal with trapped electrons, 0.2 ± 0.1 from a hydride's metal and 0.1 ± 0.2 from an O beside a vacancy. Beside a charged defect that was alone, with no free carriers, the shifts would be roughly 0.2 eV higher for each positive charge and lower for each negative one, which can be 100% of them, and that isn't added. The few drawn atoms leave the zero of the shifts with a hole unsure by about 0.04 eV, or 8% of a shift of 0.5 eV. In five defects' cells, a cutoff of 600 eV or four k-points moved r²SCAN's shifts by at most 0.01 eV, or 2% of their mean size. Between gases, such shifts were within about 5% of those of PySCF with all electrons, though each metal had only two or three gases. No larger cell was tried, and no second code has repeated a film.", "lab_check": "Against hydroxyls' measured O 1s shifts in eight crystalline hydroxides and oxyhydroxides, r²SCAN's were 14% (0.16 eV) off on average, mostly too small, which passes our bar of 25%. LAK's and HSE06's were 12% off. In amorphous InGaZnO₄, ZnGa₂O₄ and ZnAl₂O₄, seven separations of O 1s from a metal's line, less the same in that metal's own oxide, were 92% (0.23 eV) off in r²SCAN, which misses that bar, though the sources themselves scatter by 0.1 to 0.3 eV. The shifts of metal–metal bonds in GaSe and InSe had the right sign and were 33% too small, but are too few for a test. No shift at a vacancy or a hydride was checked.", "series": "XPS shifts: oxygen vacancies in amorphous InGaZnO₄ of low density (5.53 g/cm³)", "cell": {"name": "cell 8, site 142", "atoms_with_no_defect": "In24 Ga24 Zn24 O96", "side_Å": 13.19, "film's_density_g/cm³": 5.53}, "charge": "+2", "metals_about_the_vacant_site_in_the_perfect_film": "Ga2Zn2", "atoms_within_4_Å_of_the_defect_or_described_below,_by_their_numbers_in_this_cell,_xyz_in_Å": "the vacant site: 0.00 0.00 0.00; Zn 60: 0.83 -1.97 0.07; Ga 34: -1.22 0.72 1.79; O 112: -1.46 0.66 -1.81; Ga 29: -2.06 -0.85 -0.98; Zn 51: 2.14 0.63 -0.98; O 100: 2.29 -0.64 0.58; O 143: -0.75 -2.14 -1.03; O 101: -2.40 -0.37 0.83; O 124: -1.24 2.24 0.71; O 134: -0.05 -0.50 2.70; Ga 46: -1.15 2.37 -1.18; O 97: 2.55 2.12 0.02; O 74: 2.24 -0.28 -2.55; O 96: 0.48 -3.22 1.59; O 165: 0.26 2.83 -2.26; O 102: 2.40 -2.97 -0.65; Ga 25: 0.00 -2.34 3.12", "atoms": [{"line": "O 1s of atom 100", "is": "the most changed O within 4 Å", "neighbours_(and_how_many_O_each_metal_has)": "Ga at 1.86 Å (4 O), Zn at 2.01 Å (3 O), Zn at 2.04 Å (4 O), In at 2.56 Å (6 O)", "from_the_defect_Å": 2.45, "in_the_perfect_film": "Ga at 1.79 Å (4 O), Zn at 2.02 Å (4 O), In at 2.10 Å (6 O)", "moved_from_there_Å": 0.49, "initial-state_shift_in_r²SCAN_eV": 0.23, "of_which_the_change_from_the_perfect_film_eV": 1.03, "shift_with_the_hole_eV": {"r²SCAN": 0.03, "LAK": 0.03, "HSE06": 0.03}}, {"line": "Zn 2p of atom 51", "is": "the most changed metal within 4 Å", "neighbours": "O at 1.82, 1.84 and 2.01 Å; nearest metal Zn at 2.90 Å", "from_the_defect_Å": 2.44, "in_the_perfect_film": "O at 1.91, 1.93, 1.99 and 2.02 Å; nearest metal Zn at 2.85 Å", "moved_from_there_Å": 0.49, "initial-state_shift_in_r²SCAN_eV": 0.91, "of_which_the_change_from_the_perfect_film_eV": 1.53, "shift_with_the_hole_eV": {"r²SCAN": 0.64, "LAK": 0.65, "HSE06": 0.68}}], "other_atoms_within_4_Å": {"columns": "the atom (and its neighbours), its distance from the defect in Å, its initial-state shift in r²SCAN, and the change in that from the perfect film, in eV", "rows": ["Zn 60 (4 O) 2.14 0.91 0.67", "Ga 34 (4 O, was 5 O) 2.28 1.42 0.91", "O 112 (Ga2Zn) 2.42 0.70 0.45", "Ga 29 (4 O, was 5 O) 2.43 0.51 0.53", "O 143 (Ga2Zn) 2.49 1.05 0.84", "O 101 (Ga3) 2.57 1.37 0.89", "O 124 (InGa2) 2.66 1.05 0.49", "O 134 (Ga3) 2.75 1.19 0.76", "Ga 46 (4 O) 2.89 0.61 0.30", "O 97 (InZn2) 3.31 -0.23 0.90", "O 74 (GaZn2) 3.41 0.03 0.58", "O 96 (Ga2Zn) 3.62 0.69 0.17", "O 165 (GaZn2) 3.63 0.21 0.13", "O 102 (GaZn3) 3.87 0.47 0.00", "Ga 25 (4 O) 3.90 0.29 0.28"]}, "initial-state_shifts_in_r²SCAN_of_the_cell's_95_O": {"mean_change_from_the_perfect_film_of_the_11_within_4_Å_eV": 0.57, "greatest_eV": {"here": 1.37, "at_the_same_sites_in_the_perfect_film": 1.15}, "number_over_+0.8_eV": {"here": 9, "at_the_same_sites_in_the_perfect_film": 2}}, "rough_addition_to_the_shifts_beside_the_defect_if_it_were_alone,_with_no_background_or_free_carriers,_as_a_point_charge_in_the_film's_calculated_static_permittivity_eV": 0.46, "mean_seconds_for_one_hole_on_16_vCPUs,_with_the_last_two_starting_from_r²SCAN's_orbitals": {"the start in PBEsol": 266, "r²SCAN": 478, "LAK": 549, "HSE06": 2767}, "run_times": ["r²SCAN ground state, with core levels and field gradients, in VASP, 2 runs (167 to 168 atoms): 714 to 925 s each on 16 vCPUs (AMD EPYC).", "single points with a core hole in r²SCAN, then LAK, then HSE06, in VASP, 2 runs (167 atoms): 3,291 to 4,834 s each on 16 vCPUs (Intel Xeon).", "LAK ground state, with core levels and field gradients, in VASP (167 atoms): 973 s on 16 vCPUs (Intel Xeon).", "HSE06 ground state, with core levels and field gradients, in VASP (167 atoms): 2,331 s on 16 vCPUs (Intel Xeon)."]}